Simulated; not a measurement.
{"formula": "C30H30CoF6N6O2", "space_group": "P-1", "property": "Bader charges", "method": {"name": "r²SCAN+rVV10, with Bader's analysis of the density", "program": "our DFT code", "known_error": "In our tests on over 100 crystals, our DFT code's and VASP's mean charges of an element differed by 0.01 e in the median, and by about 0.3 e at most, in perchlorates, where our DFT code's match a calculation with all the electrons."}, "notes": ["Sites are numbered by element in the order of the structure's list, and are given only where an element's atoms differ by 0.05 e or more.", "A Bader charge is not an oxidation state: in a salt it's usually smaller, and in an alloy it also counts how the atoms share the space.", "Our own script averages the atoms' charges, and gives any maximum of the density on a bond between two like atoms of a non-metal or metalloid to those atoms.", "The remaining notes are on the crystal's structure and ground state.", "Without a U, the gap in r²SCAN+rVV10 of a compound with moments on an open d shell can be several times too narrow.", "r²SCAN+rVV10 can choose the wrong magnetic order, or give one to a crystal that really has none."], "caution": "The crystal's structure or ground state is in some doubt; see the notes after the results.", "values": {"mean_charges_e": {"N": -1.31, "H": 0.06, "Co": 1.38, "C": 0.38, "O": -1.24, "F": -0.68}, "charges_of_unlike_sites_e": {"N1": -1.3, "N2": -1.34, "N3": -1.28, "H1": 0.04, "H2": 0.08, "H3": 0.05, "H4": 0.05, "H5": 0.03, "H6": 0.02, "H7": 0.09, "H8": 0.06, "H9": 0.07, "H10": 0.07, "H11": 0.05, "H12": 0.08, "H13": 0.06, "H14": 0.05, "H15": 0.03, "C1": -0.04, "C2": 0.52, "C3": 0.8, "C4": -0.03, "C5": 0.52, "C6": 0.5, "C7": 1.8, "C8": 0.36, "C9": -0.03, "C10": -0.02, "C11": -0.04, "C12": 0.53, "C13": 0.34, "C14": 0.51, "C15": -0.04}, "mean_basin_volumes_Å3": {"N": 12.5, "H": 6.5, "Co": 9.2, "C": 9.5, "O": 14.0, "F": 15.4}}, "structure": {"cell": {"a": 8.199, "b": 9.026, "c": 10.782, "alpha": 72.71, "beta": 69.93, "gamma": 81.97}, "sites": [["N", "2i", 0.1047, 0.2249, 0.9527], ["N", "2i", 0.2175, 0.9362, 0.845], ["N", "2i", 0.3652, 0.2264, 0.4419], ["H", "2i", 0.0719, 0.5369, 0.279], ["H", "2i", 0.066, 0.918, 0.733], ["H", "2i", 0.1115, 0.5962, 0.7617], ["H", "2i", 0.1053, 0.296, 0.5073], ["H", "2i", 0.141, 0.1173, 0.4635], ["H", "2i", 0.1859, 0.2949, 0.3328], ["H", "2i", 0.24, 0.1302, 0.0874], ["H", "2i", 0.2735, 0.3226, 0.6072], ["H", "2i", 0.3094, 0.6158, 0.8855], ["H", "2i", 0.3032, 0.8273, 0.5561], ["H", "2i", 0.3766, 0.3746, 0.0542], ["H", "2i", 0.3951, 0.9551, 0.9355], ["H", "2i", 0.3501, 0.1245, 0.2352], ["H", "2i", 0.434, 0.1721, 0.6229], ["H", "2i", 0.4939, 0.3578, 0.5089], ["Co", "1a", 0, 0, 0], ["C", "2i", 0.0495, 0.6474, 0.2113], ["C", "2i", 0.0673, 0.3541, 0.8615], ["C", "2i", 0.1332, 0.7709, 0.2063], ["C", "2i", 0.1436, 0.4955, 0.8354], ["C", "2i", 0.1977, 0.9027, 0.7377], ["C", "2i", 0.2142, 0.2376, 0.0172], ["C", "2i", 0.2519, 0.742, 0.2939], ["C", "2i", 0.1905, 0.2334, 0.4358], ["C", "2i", 0.2537, 0.5063, 0.9038], ["C", "2i", 0.2899, 0.3735, 0.998], ["C", "2i", 0.3309, 0.852, 0.6387], ["C", "2i", 0.3803, 0.9247, 0.85], ["C", "2i", 0.3938, 0.2716, 0.5511], ["C", "2i", 0.5013, 0.8326, 0.6471], ["C", "2i", 0.5229, 0.8774, 0.7552], ["O", "2i", 0.1296, 0.9134, 0.1382], ["F", "2i", 0.2047, 0.8383, 0.3774], ["F", "2i", 0.2532, 0.5966, 0.376], ["F", "2i", 0.4176, 0.7721, 0.2156]], "relaxed_in": "r²SCAN+rVV10", "starting_structure": "a measured one from the Crystallography Open Database"}, "ground_state": {"method": "r²SCAN+rVV10", "program": "our DFT code", "energy_above_hull_meV_per_atom": 278, "magnetic_order": "ferromagnetic", "kind_of_order_is_decided_in_this_method": false}, "notes_on_the_results": {"notes": ["The basins leave out 4% of the cell, where the density is under 0.001 electrons per bohr³.", "The remaining notes are on the crystal's structure and ground state.", "The crystal's relaxation moved far from the starting structure.", "Its volume ends 9% smaller and its cell's a ends 7% shorter than in the measured structure from which it began. The calculation leaves out thermal and zero-point expansion.", "The magnetic order is undecided, since the lowest states are too close to rank with confidence. The spins lie 8.2 Å or more apart and hardly couple, so they would be paramagnetic at all but the lowest temperatures."]}, "run_times": {"this_property": ["Our DFT code, r²SCAN+rVV10 single point with Bader charges (75 atoms, 64 k-points, spin-polarised): 2.8 min on 16 vCPUs (AMD EPYC)."]}}